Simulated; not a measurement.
{"material": "amorphous Zr₅₈Al₄₂ oxide", "nominal_atomic_percent": {"Al": 15.05, "O": 64.16, "Zr": 20.79}, "how_its_cells_were_made": "The learned potential PET-MAD-S 1.6 cooled 6 melts of about 101 atoms (starting temperature 3300 to 4100 K) at 73 to 91 K/ps, with its pressure corrected to DFT's, to 45% of their starting temperature, and then to 300 K in a few ps. VASP, in r²SCAN+rVV10 without spin, then relaxed each glass's atoms and volume at 0 K. Springs kept the hot anions from pairing. So fast a quench leaves more disorder than a real glass has, and the composition may really crystallise or unmix.", "cell": "Number 6 of 6. One cell's values scatter about the glass's.", "atoms_in_the_cell": {"Al": 16, "O": 66, "Zr": 21}, "structure": {"method": "A learned potential's quench, last relaxed in r²SCAN+rVV10 by our DFT code.", "cubic_cell_side_angstrom": 10.734, "positions_angstrom": {"Al": [[8.61, 4.06, 0.74], [7.98, 10.02, 4.34], [2.67, 3.26, 3.23], [9.45, 6.68, 2.08], [1.1, 7.9, 8.07], [3.67, 3.94, 8.9], [5.73, 7.72, 4.47], [2.82, 2.08, 10.62], [3.2, 8.39, 2.29], [10.44, 1.57, 0.29], [1.21, 7.33, 0.7], [1.61, 5.28, 7.01], [9.65, 5.05, 6.82], [3.38, 5.28, 1.37], [1.65, 5.93, 3.52], [10.05, 7.42, 4.93]], "O": [[9.42, 9.06, 4.63], [1.96, 5.79, 5.35], [6.09, 6.76, 10.26], [6.57, 6.45, 3.59], [8.84, 3.28, 4.89], [6.15, 4.33, 5.49], [1.02, 3.98, 3.48], [2.14, 10.05, 4.76], [2.7, 1.16, 7.14], [4.89, 5.34, 8.5], [2.51, 6.77, 7.58], [8.47, 8.72, 10.07], [4.56, 6.96, 5.52], [8.61, 5.14, 2.16], [10.27, 10.61, 0.91], [4.49, 2.71, 9.98], [5.46, 1.58, 6.28], [10.36, 8.72, 8.58], [6.71, 3.34, 2.94], [7.67, 6.86, 8.35], [7.49, 10.43, 2.72], [3.15, 5.05, 10.3], [3.38, 3.24, 1.54], [10.39, 1.51, 9.28], [5.23, 5.23, 1.43], [1.75, 7.54, 9.79], [6.73, 9.0, 5.07], [1.47, 8.74, 1.68], [7.79, 1.26, 7.9], [7.82, 0.65, 5.41], [7.03, 3.52, 10.73], [10.7, 6.23, 7.83], [7.61, 9.43, 7.75], [0.62, 8.12, 5.92], [3.07, 4.21, 7.16], [0.34, 3.97, 6.95], [10.48, 0.24, 7.19], [2.99, 0.4, 10.02], [1.37, 1.64, 0.88], [2.24, 1.52, 3.37], [2.57, 7.61, 3.75], [8.02, 0.48, 10.34], [3.36, 5.05, 3.34], [10.51, 0.47, 3.51], [1.73, 5.94, 1.67], [6.22, 9.15, 0.61], [8.77, 5.17, 10.09], [5.73, 1.24, 0.89], [5.04, 0.59, 3.88], [4.56, 8.47, 8.7], [2.09, 2.92, 9.19], [8.25, 4.27, 7.46], [3.63, 3.02, 4.74], [0.65, 1.76, 5.54], [4.32, 9.83, 6.19], [3.83, 7.3, 0.96], [9.11, 6.02, 5.44], [8.12, 7.84, 1.92], [5.57, 0.01, 8.66], [3.41, 10.16, 2.0], [6.21, 3.18, 8.2], [10.24, 7.04, 0.55], [10.63, 6.76, 3.4], [5.03, 8.4, 2.95], [2.1, 9.25, 7.5], [9.6, 2.74, 1.25]], "Zr": [[10.51, 2.5, 3.97], [6.51, 8.57, 9.29], [3.74, 6.82, 9.49], [0.92, 2.08, 7.68], [3.5, 10.39, 8.33], [7.57, 4.74, 4.04], [9.41, 7.02, 9.36], [5.39, 10.5, 2.17], [8.44, 9.78, 1.07], [7.24, 2.61, 6.44], [6.9, 4.99, 8.95], [9.17, 10.47, 8.65], [2.79, 8.12, 5.72], [5.52, 3.23, 1.42], [6.41, 1.64, 9.54], [0.27, 10.3, 5.4], [6.28, 10.48, 6.55], [3.54, 0.97, 5.13], [6.06, 7.14, 1.55], [4.11, 4.84, 5.45], [1.4, 0.04, 2.15]]}}, "density": {"method": "The volume that VASP's r²SCAN+rVV10 gave after the learned potential's quench.", "known_error": "It was 4% from the measured density (root mean square) in 45 oxide glasses and dense films.", "g_per_cm3": 4.57}, "thermal_conductivity": {"method": "Calculated by the harmonic theory of Allen and Feldman, in r²SCAN+rVV10 without spin, by our plane-wave PAW DFT code. That relaxed the cell's atoms again at its volume, to 0.003 eV/Å, and found its force constants by perturbation theory, at 500 eV and Γ. They were interpolated to 4×4×4 wavevectors, with the long-ranged forces of the Born charges. A mode's diffusivity sums its couplings to the others by the heat flux, and we gave that sum's delta function a Gaussian's standard deviation of 1.2 meV, which is four spacings of the lower half of the modes. The modes have Bose–Einstein statistics, and the structure is frozen at every temperature. Anharmonicity, the long free paths of sound waves, any electrons' heat and a film's interfaces are left out.", "known_error": "It usually reads low, and it failed its check on films. For about 55 bulk oxide glasses at room temperature, it gave a median 0.8 of the measured value, and 0.65 to 1.1 for eight in ten. About a quarter of those were measured as diffusivities, which we multiplied by our own heat capacities. For 19 oxide and nitride films the median was 0.8 too, but that range was 0.5 to 1.6, and it predicted the changes between one laboratory's films no better than assuming none. In–Zn and In–Ga–Zn oxides read 0.45 to 0.75, and no oxide of Hf or Zr could be checked. Other temperatures are nearly unchecked, and the cold values can be much lower still, as Si₃N₄'s was at 100 K.", "at_300_k_w_per_m_k": 1.03, "along_x_y_and_z_at_300_k_w_per_m_k": [1.01, 1.08, 1.0], "by_temperature_w_per_m_k": {"100 K": 0.448, "150 K": 0.664, "200 K": 0.825, "250 K": 0.943, "300 K": 1.03, "400 K": 1.14, "500 K": 1.2, "600 K": 1.24}}, "dielectric_response": {"method": "Perturbation theory in r²SCAN+rVV10 by our DFT code, on a shifted 2×2×2 mesh, with the ions' part from the harmonic modes at Γ. One soft mode can dominate that part in a cell.", "known_error": "These weren't themselves checked against measurements. In 356 oxide cells both constants were a median 2% above those of a method in VASP, whose static constant erred by about 25% against measured oxides. That one was 1.6 to 1.8 times too high for five of nine films with much La or Zr, and only 0.4 to 0.6 of the four highest measured constants, those of Nb₂O₅, SrTa₂O₆, LaLuO₃ and a bismuth borate.", "electronic_dielectric_constant": 3.9, "static_dielectric_constant": 16.6, "mean_born_charges_e": {"Al": 2.97, "O": -2.29, "Zr": 4.92}}, "run_times": ["r²SCAN+rVV10 relaxation, perturbation theory with a field and Allen–Feldman sums in our DFT code (103 atoms): 529 s on 16 vCPUs (AMD EPYC)."]}